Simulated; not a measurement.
{"formula": "La2Ni3PdSn4", "space_group": "P-4m2", "property": "relaxed structure and formation energy", "method": {"name": "r²SCAN", "program": "dft", "known_error": "On alloys and other crystals with few anions or none in our tests, it missed measured formation enthalpies by 0.05 eV per atom and volumes by 1.5% on average. Its competing phases and elements may have used any of our builds. Put on one zero, their energies agreed within 0.13 meV per atom in nine of ten, but about one magnetic run in fifty ended in another state."}, "notes": ["A learned potential took the relaxation's first steps, and DFT finished it. No distortion of lower symmetry was looked for, except any that an order of spins or orbitals brings, so the crystal may be unstable against one.", "The values with spin–orbit coupling rest on a further run, with no atom moved. All the others leave it out.", "The hull is built from a list of measured and predicted phases of these elements, in the same method. Most of those were relaxed by a learned potential and then loosely by DFT, which in a few left the potential's cell as it was.", "In our tests the cohesive energies of 22 transition metals missed by 0.4 eV per atom on average, and a compound carries its elements' errors in proportion.", "The states at the Fermi level are averaged over about 0.1 eV.", "A label such as Ni1 counts that element's sites, in the structure's order.", "Our list of phases has no other structure of this formula, so none was compared.", "r²SCAN puts grey tin, the reference for Sn, about 0.1 eV per atom too far below white tin, the metal (against the real difference in Mehl et al., arXiv:2010.07168). So a metal's formation energy can be about 0.1 eV too high for each Sn atom, as our fit to measured intermetallics also finds, with a wide scatter. That changes its energy above the hull only where elemental Sn is a competing phase."], "values": {"formation_energy_eV_per_atom": -0.644, "energy_above_hull_meV_per_atom": 12, "cohesive_energy_eV_per_atom": 4.54, "band_gap_eV": 0.0, "states_at_fermi_level_per_eV_per_atom": 0.6, "unenhanced_sommerfeld_coefficient_mJ_per_K2_per_mol_of_atoms": 1.41, "density_g_per_cm3": 8.23, "volume_Å3_per_atom": 20.88, "magnetic_order": "none", "formation_energy_with_spin_orbit_eV_per_atom": -0.644, "band_gap_with_spin_orbit_eV": 0.0, "states_at_fermi_level_with_spin_orbit_per_eV_per_atom": 0.6, "dimensions_of_bonding": 3, "is_polar": false, "nearest_neighbours_Å": {"Ni–Sn": 2.52, "Pd–Sn": 2.63, "La–Ni": 3.38}, "neighbours": {"La": "6 Ni (2 at 3.38 and 4 at 3.47 Å), 2 Pd at 3.38 Å and 8 Sn (4 at 3.40 and 4 at 3.45 Å) [1 more Sn at 3.87 Å]", "Ni1": "4 Sn at 2.63 Å, 4 Pd at 3.19 Å and 4 La at 3.38 Å", "Ni2": "5 Sn (1 at 2.52 and 4 at 2.58 Å) and 4 La at 3.47 Å", "Pd": "4 Sn at 2.63 Å, 4 Ni at 3.19 Å and 4 La at 3.38 Å", "Sn1 and Sn2": "4 Ni at 2.58 Å, 4 Sn at 3.19 Å and 4 La at 3.45 Å", "Sn3": "3 Ni (1 at 2.52 and 2 at 2.63 Å), 2 Pd at 2.63 Å and 4 La at 3.40 Å [1 more La at 3.87 Å]"}, "lowest_mixture_of_other_formulas": [{"formula": "LaNiPdSn2", "space_group": "P4/nmm", "share_of_atoms": 0.5, "formation_energy_eV_per_atom": -0.734, "structure_is_by_analogy": true}, {"formula": "LaNi2Sn2", "space_group": "P2_1/m", "share_of_atoms": 0.5, "formation_energy_eV_per_atom": -0.578, "structure_is_from": "OQMD"}], "energy_above_that_mixture_meV_per_atom": 12}, "structure": {"cell": {"a": 4.511, "c": 10.261}, "sites": [["La", "2g", 0, 0.5, 0.2451], ["Ni", "1a", 0, 0, 0], ["Ni", "2g", 0, 0.5, 0.6224], ["Pd", "1b", 0.5, 0.5, 0], ["Sn", "1c", 0.5, 0.5, 0.5], ["Sn", "1d", 0, 0, 0.5], ["Sn", "2g", 0, 0.5, 0.8681]], "relaxed_in": "r²SCAN", "before_relaxation": {"source": "a calculated one from the Alexandria database", "space_group": "P-4m2", "cell": {"a": 4.546, "c": 10.303}, "sites": [["La", "2g", 0, 0.5, 0.2441], ["Ni", "1a", 0, 0, 0], ["Ni", "2g", 0, 0.5, 0.6231], ["Pd", "1b", 0.5, 0.5, 0], ["Sn", "1c", 0.5, 0.5, 0.5], ["Sn", "1d", 0, 0, 0.5], ["Sn", "2g", 0, 0.5, 0.8679]]}}, "notes_on_the_results": {"notes": ["The formation energy is relative to double hcp La, ferromagnetic fcc Ni, fcc Pd (ferromagnetic in r²SCAN, unlike the real metal; the moments lower that metal by about 10 meV per Pd atom) and grey Sn.", "No lower state came from starting with parallel or opposed spins."]}, "run_times": {"relaxation_and_ground_state": ["The learned potential PET-OMat, first guess at the structure, which DFT may not use (10 atoms): 13 s on 4 vCPUs (AMD EPYC).", "r²SCAN single point, 9 runs (10 atoms): from 18 s (192 k-points, light settings) to 40 s (432 k-points) on 4 vCPUs (AMD EPYC), summing to 4.0 min.", "r²SCAN single point, 3 runs (20 atoms, spin-polarised, light settings): from 24 s (100 k-points) to 44 s (128 k-points) on 16 vCPUs (AMD EPYC), summing to 96 s.", "r²SCAN relaxation (10 atoms, 192 k-points, 5 steps): 12 s on 16 vCPUs (AMD EPYC).", "r²SCAN single point with band energies (10 atoms, 216 k-points, bands at 121 k-points): 18 s on 16 vCPUs (AMD EPYC).", "r²SCAN single point with density of states (10 atoms, 147 k-points, 1,176-point k-mesh for the density of states): 17 s on 16 vCPUs (AMD EPYC).", "r²SCAN+SOC single point with density of states (10 atoms, 147 k-points, 1,176-point k-mesh for the density of states): 32 s on 16 vCPUs (AMD EPYC).", "Together these used 64 vCPU-minutes."]}}